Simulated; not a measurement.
{"step": "the O vacancy + H₂ → 2 H on its cations", "site": "a vacancy of O", "place": "3.4 Å into the amorphous InGaZnO₄ from interface 2, amorphous InGaZnO₄ over amorphous SiO₂", "stack": "amorphous SiO₂ on amorphous InGaZnO₄ (model 2)", "series": ["the reactions of one O vacancy (at O70, a vacancy of O) in a stack of amorphous SiO₂ on amorphous InGaZnO₄ (model 2), by the reagent", "the step the O vacancy + H₂ → 2 H on its cations, at the O vacancy of amorphous InGaZnO₄ in a stack of amorphous SiO₂ on amorphous InGaZnO₄ (model 2), by its depth at interface 2, amorphous InGaZnO₄ over amorphous SiO₂"], "model": "The clean cell has 245 atoms and is 11.0 × 11.0 Å in the plane. It repeats 14 Å of amorphous InGaZnO₄ and 13 Å of amorphous SiO₂, with no vacuum. The periodic stack has 14 Å of amorphous InGaZnO₄ and 13 Å of amorphous SiO₂, with two abrupt interfaces and no hydrogen. Both glasses were melted and quenched together, with walls to keep their cations from mixing, on the learned potential NEP89, and then annealed on the learned potential PET-MAD, while a restraint kept the layers from polarising along the normal. This one was chosen from 8 that r²SCAN relaxed, by their energies, gaps, built-in fields and odd coordinations. r²SCAN aged it by keeping whichever of 280 local disturbances lowered it, and relaxed its atoms and its period at a fixed area. It is one model of many possible local structures.", "method": "Plane-wave PAW DFT in our DFT code, with waves that fade out about a cutoff of 510 eV and end at 561, the one k-point (¼, ¼, ¼) and 0.01 eV of Gaussian smearing. A model of springs sketched routes for this step, with its possible partners and the sides from which they meet. A learned potential followed those, and proposed 3 routes. The meta-GGA r²SCAN took a single point at each one's top, and relaxed the ends of each, with all atoms free in a fixed lattice. It ran a climbing-image nudged elastic band of five inner images on 1 of them. The screened hybrid HSE06 then relaxed that route's ends and band again. The values in the double range-separated hybrid HISS are single points on HSE06's structures. The values in r²SCAN+rVV10 and the GGA RPBE are single points on r²SCAN's structures. The periodic images of each stage's fitted dipole are removed by this study's own model of layered dielectrics. Every functional's start, top and end were solved with a search for lower electronic states. This is one step at one site of one model, and another mechanism can be lower. The energies have no vibrations, tunnelling or temperature.", "known_errors": "Against 10 measured activation energies of H₂'s reaction with dangling bonds and of the H's loss, with zero-point terms, HSE06 was 0.35 eV off on average (16% of their size). That missed our marks, but beat predicting no change between like cases. The others' mean misses were: HISS 0.36 eV (17%), r²SCAN 0.39 eV (18%). At the Si and Ge of a channel, its barriers counted from H₂ in the gas were on average 0.33 eV too low (21%), and its energies to free an H atom 0.48 eV too high (18%). Some of the measured barriers count from H₂ dissolved in the oxide, which could move that first error by 0.1 eV (6%) either way. Those are all in Si, SiGe, SiC or SiO₂, and no other material's, passivant's or step's energy was checked. In 162 cases drawn at random, a wider search from another seed found a top over 0.1 eV lower in r²SCAN for 11, by up to 1.05 eV (65% of its barrier). In 124 cases, VASP's r²SCAN barrier on the same structures differed by 0.01 eV on average (0.9%). A site alone was relaxed once from the clean stack's structure, with no search for lower forms. ", "notes": ["The two paths differ in whether In37–O139 and Ga8–O238 change, so some of the functionals' spread may come from that."], "conventions": "The reaction energy is the end's less the start's. Each is this route's own local minimum, with the reactants or the products side by side, and their lowest form can lie well under it. Atoms keep their numbers in the clean stack, but for added ones and the site's own H, which follow those, and z runs across the layers. Each near atom is given in one periodic image, so a bond may cross the cell's edge. An IAO charge is an atom's charge in our DFT code's intrinsic atomic orbitals.", "bonds_in_HSE06": {"broken": ["Ga8–In39", "Zn49–O238", "Zn51–O69", "Zn53–O73", "H246–H247"], "formed": ["Ga8–O238", "Ga8–H247", "In26–O219", "In39–H247", "Zn47–O69", "Zn49–H246", "Zn53–O92", "Zn53–O139", "Zn57–O238"]}, "barrier_eV": {"HSE06": 0.56, "HISS": 0.53, "r²SCAN": 0.54, "r²SCAN+rVV10": 0.56, "RPBE": 0.87}, "reverse_barrier_eV": {"HSE06": 0.81, "HISS": 0.92, "r²SCAN": 0.84, "r²SCAN+rVV10": 0.86, "RPBE": 0.69}, "reaction_energy_eV": {"HSE06": -0.25, "HISS": -0.39, "r²SCAN": -0.3, "r²SCAN+rVV10": -0.29, "RPBE": 0.17}, "eV over the neutral site alone and H₂ in the gas": {"start": {"HSE06": 0.65, "HISS": 0.59, "r²SCAN": 0.57, "r²SCAN+rVV10": 0.48, "RPBE": 1.0}, "top": {"HSE06": 1.21, "HISS": 1.12, "r²SCAN": 1.12, "r²SCAN+rVV10": 1.04, "RPBE": 1.87}, "end": {"HSE06": 0.4, "HISS": 0.2, "r²SCAN": 0.28, "r²SCAN+rVV10": 0.19, "RPBE": 1.17}}, "agreement_of_the_functionals": {"spread_of_the_barrier": "0.34 eV, or 61% of HSE06's barrier", "all_give_the_reaction_energy_one_sign": false}, "paths": {"HSE06": {"distance_along_it_angstrom": [0.0, 1.21, 2.3, 3.21, 4.5, 5.7, 6.59], "uncorrected_energy_eV": [0.0, 0.02, 0.12, 0.03, 0.56, -0.18, -0.25], "lengths_angstrom": {"Ga8–In39": [2.7, 2.7, 2.68, 2.67, 2.87, 3.35, 3.42], "Ga8–O238": [2.55, 2.58, 2.78, 2.99, 2.97, 2.5, 2.12], "Ga8–H246": [3.5, 3.5, 3.48, 3.45, 2.86, 3.32, 3.34], "Ga8–H247": [2.84, 2.79, 2.74, 2.72, 1.96, 1.66, 1.67], "In26–O219": [3.43, 3.1, 2.91, 2.73, 2.46, 2.39, 2.45], "In39–H247": [2.6, 2.61, 2.6, 2.59, 2.05, 1.83, 1.83], "Zn47–O69": [3.02, 2.89, 2.26, 2.16, 2.15, 2.19, 2.16], "Zn49–O238": [2.02, 2.04, 2.32, 3.05, 3.23, 3.3, 3.33], "Zn49–H246": [2.49, 2.34, 2.18, 1.99, 1.62, 1.56, 1.57], "Zn51–O69": [2.13, 2.15, 2.57, 2.68, 2.66, 2.61, 2.7], "Zn53–O73": [2.17, 3.1, 3.27, 3.33, 3.37, 3.38, 3.39], "Zn53–O92": [3.02, 2.32, 2.24, 2.24, 2.23, 2.21, 2.2], "Zn53–O139": [2.83, 2.25, 2.17, 2.11, 2.09, 2.09, 2.11], "Zn57–O238": [2.95, 3.06, 2.43, 2.0, 1.98, 2.03, 2.13], "H246–H247": [0.75, 0.75, 0.76, 0.76, 1.06, 2.13, 2.21]}}, "r²SCAN": {"distance_along_it_angstrom": [0.0, 1.11, 2.12, 3.18, 4.39, 5.45, 6.34], "uncorrected_energy_eV": [0.0, 0.06, 0.12, 0.1, 0.55, -0.18, -0.3], "lengths_angstrom": {"Ga8–In39": [2.71, 2.71, 2.7, 2.68, 2.87, 3.32, 3.43], "Ga8–H246": [3.49, 3.47, 3.5, 3.39, 2.86, 3.27, 3.35], "Ga8–H247": [2.85, 2.77, 2.77, 2.66, 1.95, 1.64, 1.66], "In26–O219": [3.52, 3.2, 3.08, 2.68, 2.44, 2.38, 2.46], "In37–O139": [2.47, 2.75, 2.79, 3.0, 3.08, 3.09, 3.04], "In39–H247": [2.57, 2.61, 2.63, 2.56, 2.07, 1.83, 1.84], "Zn47–O69": [3.0, 2.87, 2.77, 2.18, 2.18, 2.21, 2.16], "Zn49–O238": [2.02, 2.04, 2.59, 3.01, 3.2, 3.28, 3.33], "Zn49–H246": [2.49, 2.33, 2.25, 1.97, 1.6, 1.55, 1.55], "Zn51–O69": [2.14, 2.15, 2.19, 2.63, 2.61, 2.57, 2.69], "Zn53–O73": [2.16, 2.94, 3.16, 3.33, 3.37, 3.38, 3.4], "Zn53–O92": [3.04, 2.46, 2.3, 2.25, 2.24, 2.23, 2.22], "Zn53–O139": [2.93, 2.34, 2.21, 2.1, 2.07, 2.07, 2.1], "Zn57–O238": [2.99, 3.01, 2.15, 2.02, 2.0, 2.04, 2.13], "H246–H247": [0.75, 0.75, 0.75, 0.77, 1.06, 2.08, 2.22]}}}, "hydrogen's_vibrations_in_r²SCAN": {"moving_atoms_with_all_others_held": ["H246", "H247"], "harmonic_modes_per_cm": {"start": [315, 456, 524, 559, 659, 4250], "top": ["566i", 493, 767, 1014, 1140, 1640], "end": [438, 565, 586, 880, 1743, 1863], "H₂ in the gas": [4437]}, "zero_point_energy_to_add_eV": {"barrier": {"H": -0.106, "D": -0.075}, "top_over_H₂_in_the_gas": {"H": 0.04, "D": 0.03}, "reverse_barrier": {"H": -0.063, "D": -0.045}, "reaction_energy": {"H": -0.043, "D": -0.03}}}, "rates": {"about": "Estimates as (kT/h) exp(−barrier/kT), with any zero-point term above, and with no entropy or tunnelling. They are for atoms that already lie as at that end, so the supply of a reactant isn't in them. A barrier under 0.15 eV has none, nor has a path with no top between its ends, or an end that is held or that lies over a dip. The isotope ratio is from the harmonic partition functions of the modes above. An error of 0.1 eV is a factor of 18 at 125 °C, and of 6 at 400 °C.", "forward at 125 °C": {"log10_per_second": {"HSE06": 7.2, "HISS": 7.6, "r²SCAN": 7.4, "r²SCAN+rVV10": 7.2, "RPBE": 3.2}, "spread_in_decades": 4.4, "rate_over_that_with_D_for_every_moving_H": 3.7}, "forward at 400 °C": {"log10_per_second": {"HSE06": 9.7, "HISS": 10.0, "r²SCAN": 9.9, "r²SCAN+rVV10": 9.7, "RPBE": 7.4}, "spread_in_decades": 2.6, "rate_over_that_with_D_for_every_moving_H": 2.6}, "reverse at 125 °C": {"log10_per_second": {"HSE06": 3.5, "HISS": 2.1, "r²SCAN": 3.1, "r²SCAN+rVV10": 2.8, "RPBE": 5.0}, "spread_in_decades": 2.9, "rate_over_that_with_D_for_every_moving_H": 2.0}, "reverse at 400 °C": {"log10_per_second": {"HSE06": 7.6, "HISS": 6.7, "r²SCAN": 7.3, "r²SCAN+rVV10": 7.2, "RPBE": 8.5}, "spread_in_decades": 1.8, "rate_over_that_with_D_for_every_moving_H": 1.7}}, "electrons_in_HSE06": {"gap of amorphous InGaZnO₄, eV": 2.62, "start": {"iao_charges": {"H246": 0.05, "H247": -0.06, "Ga8": 0.63, "Zn49": 1.52, "In39": 0.84}, "localised orbitals over the valence edge of amorphous InGaZnO₄": [{"eV": 1.06, "spin": "both", "filling": 1.0, "largest_shares": {"Ga8": 0.22, "In39": 0.2, "O236": 0.08, "O85": 0.06}}]}, "top": {"iao_charges": {"H246": -0.35, "H247": 0.01, "Ga8": 0.76, "Zn49": 1.45, "In39": 0.98}, "localised orbitals over the valence edge of amorphous InGaZnO₄": [{"eV": 1.19, "spin": "both", "filling": 1.0, "largest_shares": {"H246": 0.2, "H247": 0.15, "Ga8": 0.11, "In39": 0.09}}]}, "end": {"iao_charges": {"H246": -0.5, "H247": -0.22, "Ga8": 0.91, "Zn49": 1.39, "In39": 1.14}, "localised orbitals over the valence edge of amorphous InGaZnO₄": [{"eV": 0.3, "spin": "both", "filling": 1.0, "largest_shares": {"H246": 0.36, "Zn49": 0.11, "H247": 0.11, "O219": 0.08}}]}}, "ends_in_HSE06": {"start": [{"atom": "H246", "bonds_angstrom": {"H247": 0.749}}, {"atom": "H247", "bonds_angstrom": {"H246": 0.749}}, {"atom": "Ga8", "bonds_angstrom": {"O85": 1.913, "O69": 1.919, "O188": 1.982, "In39": 2.697}, "bond_angles_degrees": [86.4, 87.9, 98.9, 101.8, 129.9, 131.0]}, {"atom": "Zn49", "bonds_angstrom": {"O219": 1.957, "O66": 1.986, "O238": 2.024, "O72": 2.043}, "bond_angles_degrees": [83.1, 90.0, 90.6, 98.5, 135.4, 177.1]}, {"atom": "In39", "bonds_angstrom": {"O236": 2.125, "O84": 2.311, "O101": 2.317, "O231": 2.41, "O68": 2.423, "Ga8": 2.697}}], "end": [{"atom": "H246", "bonds_angstrom": {"Zn49": 1.567}}, {"atom": "H247", "bonds_angstrom": {"Ga8": 1.673, "In39": 1.834}, "bond_angles_degrees": [155.1]}, {"atom": "Ga8", "bonds_angstrom": {"H247": 1.673, "O69": 1.89, "O85": 1.891, "O188": 1.988, "O238": 2.122}}, {"atom": "Zn49", "bonds_angstrom": {"H246": 1.567, "O219": 2.002, "O66": 2.032, "O72": 2.078}, "bond_angles_degrees": [88.8, 99.8, 107.8, 109.7, 120.1, 123.3]}, {"atom": "In39", "bonds_angstrom": {"H247": 1.834, "O236": 2.077, "O68": 2.208, "O231": 2.226, "O101": 2.26, "O84": 2.318}}]}, "near_atoms_in_HSE06_angstrom": {"start": {"H247": [-0.85, -0.16, -0.97], "H246": [-1.45, 0.26, -1.09], "Ga8": [0.98, -1.28, 0.89], "In39": [1.43, 0.99, -0.48], "Zn49": [-1.94, 0.15, 1.35], "O69": [-0.15, -2.78, 0.51], "O231": [0.27, 2.87, 0.49], "Zn47": [-0.69, -2.28, -2.41], "O101": [0.74, 1.55, -2.62], "O137": [0.42, -0.92, -3.11], "O85": [2.02, -0.89, 2.45], "O236": [3.07, 0.13, -1.52], "O66": [-2.05, 1.74, 2.53], "O238": [-0.74, -0.76, 2.7], "Si161": [-0.16, 0.57, -3.54], "O72": [-2.85, -1.67, 1.29], "O121": [-2.3, -2.25, -1.47], "O188": [2.48, -2.43, 0.28], "O84": [2.72, 1.85, 1.23], "O223": [-1.76, 0.91, -3.28], "O219": [-3.02, 1.06, 0.0], "O68": [2.58, 3.04, -1.09], "Ga2": [2.0, 3.73, 0.61], "Zn57": [1.61, -1.82, 4.13], "In27": [-2.25, -2.07, 3.32], "Zn46": [3.54, -2.13, 1.94], "Zn41": [-4.12, 0.31, -1.37], "O88": [1.82, -3.61, 2.96], "Zn45": [-4.71, -1.52, 0.92], "Zn51": [0.41, -4.35, 1.85], "Ga13": [-3.81, 1.57, 3.09], "In26": [4.63, 1.4, 0.64], "O63": [-4.04, -0.27, 3.23], "O73": [3.54, 4.52, 1.21], "Zn53": [4.22, 4.28, -0.84], "O139": [-5.45, 1.8, -1.16], "O92": [-5.17, 4.87, -3.34]}, "top, those over 0.1 Å from the start": {"H247": [0.0, 0.0, 0.0], "H246": [-1.02, 0.14, -0.27], "Ga8": [1.18, -1.36, 0.78], "In39": [1.62, 1.14, -0.55], "Zn49": [-2.19, 0.21, 0.84], "O69": [-0.13, -2.6, 0.25], "O231": [0.4, 2.87, 0.49], "Zn47": [-0.55, -2.3, -1.84], "O137": [0.38, -1.02, -2.92], "O85": [2.08, -0.85, 2.34], "O236": [2.99, -0.02, -1.61], "O66": [-2.03, 1.61, 2.24], "O238": [-0.47, -1.08, 3.24], "Si161": [-0.18, 0.43, -3.45], "O72": [-2.81, -1.61, 1.37], "O121": [-2.34, -2.36, -1.25], "O188": [2.6, -2.5, 0.24], "O84": [2.92, 1.89, 1.16], "O223": [-1.78, 0.76, -3.2], "O219": [-3.74, 1.11, 0.04], "O68": [2.52, 3.03, -1.2], "Ga2": [2.2, 3.78, 0.54], "Zn57": [1.22, -1.84, 3.95], "In27": [-2.36, -1.79, 3.45], "Zn41": [-4.39, 0.42, -1.63], "Zn45": [-4.67, -1.56, 0.82], "Zn51": [0.53, -4.59, 1.88], "Ga13": [-3.71, 1.58, 3.08], "In26": [4.89, 1.4, 0.63], "O63": [-3.98, -0.24, 3.34], "O73": [3.42, 4.73, 1.46], "Zn53": [4.57, 3.89, -1.59], "O139": [-5.79, 1.91, -1.42], "O92": [-5.11, 4.68, -3.2]}, "end, those over 0.1 Å from the start": {"H247": [0.85, -0.12, 0.48], "H246": [-1.04, 0.33, -0.57], "Ga8": [0.96, -1.57, 1.31], "In39": [1.48, 1.25, -0.57], "Zn49": [-2.06, 0.28, 0.62], "O69": [-0.21, -2.65, 0.29], "O231": [0.38, 2.88, 0.47], "Zn47": [-0.52, -2.18, -1.8], "O101": [0.64, 1.59, -2.64], "O137": [0.37, -0.94, -2.94], "O85": [2.24, -0.9, 2.54], "O236": [2.87, 0.05, -1.55], "O66": [-2.0, 1.56, 2.2], "O238": [-0.28, -1.21, 3.0], "Si161": [-0.23, 0.5, -3.45], "O72": [-2.77, -1.55, 1.31], "O121": [-2.37, -2.29, -1.36], "O188": [2.47, -2.49, 0.4], "O84": [2.89, 1.91, 1.15], "O223": [-1.84, 0.81, -3.22], "O219": [-3.78, 1.13, 0.06], "O68": [2.49, 3.1, -1.2], "Ga2": [2.2, 3.81, 0.56], "Zn57": [1.42, -1.83, 4.14], "In27": [-2.22, -1.96, 3.32], "Zn46": [3.69, -2.1, 1.95], "Zn41": [-4.43, 0.46, -1.63], "Zn45": [-4.65, -1.48, 0.82], "Zn51": [0.48, -4.66, 1.96], "Ga13": [-3.68, 1.51, 3.02], "In26": [4.85, 1.45, 0.61], "O63": [-3.93, -0.31, 3.33], "O73": [3.4, 4.73, 1.52], "Zn53": [4.53, 3.95, -1.58], "O139": [-5.83, 1.95, -1.42], "O92": [-5.17, 4.71, -3.19]}}, "run_times": ["r²SCAN relaxation in our DFT code (245 atoms): 64 s on 16 vCPUs (AMD EPYC).", "r²SCAN single point with a search for lower states in our DFT code, 5 runs (244 to 246 atoms): 119 to 277 s each on 16 vCPUs (AMD EPYC, Intel Xeon).", "sketches of the reaction's routes from a model of springs: 5 s on 2 vCPUs (AMD EPYC).", "searches for saddles and their ends with a learned potential, and not DFT (246 atoms): 39 s on one shared H100.", "r²SCAN single point in our DFT code, 3 runs (246 atoms): 43 to 80 s each on 16 vCPUs (AMD EPYC, Intel Xeon).", "r²SCAN relaxation of a reaction's end in our DFT code, 7 runs (244 to 246 atoms): 101 to 280 s each on 16 vCPUs (AMD EPYC, Intel Xeon).", "r²SCAN elastic band in our DFT code (246 atoms): 1,655 s on 16 vCPUs (Intel Xeon).", "HSE06 relaxation in our DFT code (245 atoms): 499 s on 16 vCPUs (AMD EPYC).", "HSE06 single point with a search for lower states in our DFT code, 5 runs (244 to 246 atoms): 33 to 39 s each on one H200.", "HSE06 relaxation of a reaction's end in our DFT code, 3 runs (244 to 246 atoms): 18 to 20 s each on one H200.", "HSE06 elastic band in our DFT code (246 atoms): 109 s on one H200.", "HISS single point with a search for lower states in our DFT code, 5 runs (244 to 246 atoms): 48 to 61 s each on one H200.", "RPBE single point with a search for lower states in our DFT code, 5 runs (244 to 246 atoms): 85 to 178 s each on 16 vCPUs (AMD EPYC, Intel Xeon).", "r²SCAN+rVV10 single point with a search for lower states in our DFT code, 5 runs (244 to 246 atoms): 110 to 268 s each on 16 vCPUs (AMD EPYC, Intel Xeon).", "r²SCAN displacements of hydrogen in our DFT code, 3 runs (246 atoms): 344 to 499 s each on 16 vCPUs (AMD EPYC, Intel Xeon)."]}